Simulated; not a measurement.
{"formula": "C13H11NSSe", "space_group": "P-1", "property": "spin–orbit splittings at the band edges", "method": {"name": "r²SCAN with spin–orbit coupling", "program": "dft", "known_error": "In our tests on 11 semiconductors with no atom heavier than tellurium, r²SCAN's split-off energies were typically 5% under the measured ones (in Carrier and Wei, arXiv:cond-mat/0403409), while its gaps are usually too narrow, and its spin splittings have had only one test against measurement (Sakano et al., arXiv:1205.3005)."}, "notes": ["The bands, and so the gap, were made self-consistent with spin–orbit coupling, with no atom moved.", "The crystal has an inversion, which with time reversal keeps every level twofold, so no band's spins are split.", "Coordinates of k are in the reciprocal axes of the conventional cell.", "The remaining notes are on the crystal's structure and ground state.", "In a crystal of molecules, the gap in r²SCAN+rVV10 was typically 35 to 45% narrower than by G₀W₀ in our tests."], "structure": {"cell": {"a": 8.553, "b": 8.679, "c": 9.138, "alpha": 75.76, "beta": 70.74, "gamma": 62.7}, "sites": [["C", "2i", 0.1215, 0.1902, 0.4589], ["C", "2i", 0.1222, 0.0655, 0.5956], ["C", "2i", 0.1312, 0.9571, 0.708], ["C", "2i", 0.1865, 0.3298, 0.8052], ["C", "2i", 0.1897, 0.4803, 0.8238], ["C", "2i", 0.2282, 0.1835, 0.9179], ["C", "2i", 0.2333, 0.4908, 0.9561], ["C", "2i", 0.2722, 0.6548, 0.0932], ["C", "2i", 0.2729, 0.189, 0.0471], ["C", "2i", 0.2757, 0.3427, 0.071], ["C", "2i", 0.3153, 0.517, 0.2153], ["C", "2i", 0.3164, 0.3605, 0.2024], ["C", "2i", 0.3598, 0.7543, 0.3367], ["H", "2i", 0.0364, 0.3242, 0.4862], ["H", "2i", 0.0768, 0.1646, 0.372], ["H", "2i", 0.1473, 0.8565, 0.806], ["H", "2i", 0.1549, 0.3216, 0.7026], ["H", "2i", 0.1617, 0.5933, 0.7372], ["H", "2i", 0.2267, 0.0652, 0.9004], ["H", "2i", 0.2228, 0.8538, 0.3378], ["H", "2i", 0.2684, 0.7797, 0.0997], ["H", "2i", 0.3094, 0.075, 0.1319], ["H", "2i", 0.4036, 0.7662, 0.4311], ["H", "2i", 0.4559, 0.768, 0.2268], ["N", "2i", 0.2334, 0.6429, 0.9703], ["Se", "2i", 0.3756, 0.1703, 0.3639], ["S", "2i", 0.3655, 0.538, 0.3786]], "relaxed_in": "r²SCAN+rVV10", "starting_structure": "a measured one from the Crystallography Open Database"}, "values": {"r²SCAN_gap_without_the_coupling_eV": 2.3, "r²SCAN_gap_with_the_coupling_eV": 2.3, "valence_top_at": "zone-boundary point k = (0.5, 0.5, 0.5)", "conduction_bottom_at": "zone-boundary point k = (0, 0, 0.5)", "valence_spin_splitting_meV": 0, "valence_spin_splitting_coefficient_α_eV_Å": 0, "conduction_spin_splitting_meV": 0, "conduction_spin_splitting_coefficient_α_eV_Å": 0}, "ground_state": {"method": "r²SCAN+rVV10", "program": "dft", "energy_above_hull_meV_per_atom": 273, "magnetic_order": "none"}, "notes_on_the_results": {"notes": ["Without the coupling, neither edge is a threefold level that lies clear of the other bands, so no split-off energy is given."]}, "run_times": {"this_property": ["r²SCAN single point, 2 runs (54 atoms): 10 s (3×3×3 k-mesh) and 38 s (80 k-points) on 16 vCPUs (Intel Xeon).", "r²SCAN single point with band energies, 2 runs (54 atoms, 3×3×3 k-mesh): 32 s (bands at 97 k-points) and 46 s (bands at 76 k-points) on 16 vCPUs (Intel Xeon).", "r²SCAN+SOC single point with band energies (54 atoms, 3×3×3 k-mesh, with a search for the band edges over many further k-points): 32 s on 16 vCPUs (Intel Xeon).", "Together these used 42 vCPU-minutes."]}}